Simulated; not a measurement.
{"formula": "Cd(HF)(AsF6)2", "space_group": "P2_1/c", "property": "point defect", "of": {"defect": "In on Cd's site"}, "method": {"name": "HSE06 supercell at one k-point, with the atoms held where r²SCAN left them after a search in PBEsol, and corrected for its size", "program": "VASP 6.6.1, with our DFT code for the band gap and the permittivities, and pydefect 0.10.1 for the correction"}, "notes": ["Charges from +1 to −1 were calculated, in a supercell of 68 atoms whose images lie 9.3 Å apart. There, at one mean-value k-point, away from Γ, VASP relaxed eleven defect structures with PBEsol, and then, with r²SCAN, the best at each charge that the defect held. A relaxation stops, often at its first step in the second functional, once it is predicted to gain under 4 meV more in the first or 8 meV in the second, and that gain is counted. One that runs out of steps may have up to 50 meV left. The size correction (after Kumagai and Oba) uses a static permittivity taken as 4.4 to 8.2 by axis. In our DFT code's perturbation theory with r²SCAN a polar vibration is too near zero in frequency to fix the permittivity, and that vibration is taken as real and very soft.", "Only the nearest neighbours are listed, so longer bonds may be left out.", "The remaining notes are on the crystal's structure and ground state.", "The gap of a halide in r²SCAN is typically 25 to 35% too narrow, by our tests."], "caution": "Some of these results are doubtful; see the notes after them.", "structure": {"cell": {"a": 9.411, "b": 9.345, "c": 10.562, "beta": 104.02}, "sites": [["Cd", "4e", 0.2571, 0.1718, 0.0111], ["As", "4e", 0.0036, 0.6252, 0.2986], ["As", "4e", 0.4919, 0.6667, 0.6766], ["H", "4e", 0.1876, 0.036, 0.5941], ["F", "4e", 0.0476, 0.2249, 0.0756], ["F", "4e", 0.0487, 0.5252, 0.176], ["F", "4e", 0.1054, 0.2588, 0.8166], ["F", "4e", 0.1063, 0.5118, 0.4203], ["F", "4e", 0.1485, 0.0214, 0.2054], ["F", "4e", 0.1502, 0.7341, 0.3126], ["F", "4e", 0.2402, 0.0773, 0.5381], ["F", "4e", 0.3452, 0.723, 0.1569], ["F", "4e", 0.3497, 0.0654, 0.8178], ["F", "4e", 0.3896, 0.5407, 0.5676], ["F", "4e", 0.3954, 0.2069, 0.2201], ["F", "4e", 0.4582, 0.5799, 0.807], ["F", "4e", 0.4621, 0.253, 0.9587]], "relaxed_in": "r²SCAN", "starting_structure": "a measured one from the Crystallography Open Database"}, "values": {"host_band_gap_eV": 6.99, "stable_charges": [1, -1], "further_charges_may_be_stable": true, "transition_levels": [{"charges": "+1/-1", "above_valence_band_eV": 5.42, "below_conduction_band_eV": 1.56}]}, "ground_state": {"method": "r²SCAN", "program": "our DFT code", "energy_above_hull_meV_per_atom": 0, "magnetic_order": "none"}, "notes_on_the_results": {"notes": ["VASP then ran HSE06 on three of the defect's structures and on the perfect cell, with the atoms held. Those are the states that were stable in r²SCAN or might become so, and the hybrid hasn't tested any other charge. The valence-band top is the perfect cell's highest level, moved by r²SCAN's step from its k-point to the true top, and the gap of 7.0 eV is HSE06's by our DFT code.", "As the Fermi level rises through the gap, the defect's charge goes from +1 to −1. (+1/−1) lies 5.42 eV above the valence-band top and 1.56 eV below the conduction-band bottom. It takes more than one electron at once, but there the charge 0 lies 0.04 eV higher, so near that a negative U isn't shown.", "Counting from the valence-band top, the study from r²SCAN's energies, in the same gap, has (+1/0) at 5.52 eV; (0/−1) at 5.53 eV.", "At a charge of +1, it has 8 F at 2.15 to 2.43 Å, where Cd had 8 F at 2.26 to 2.60 Å. At a charge of −1, it has 9 F at 2.57 to 2.94 Å, where Cd had 9 F at 2.26 to 2.87 Å, and lies 0.4 Å off the site, and 3 F atoms have moved 0.7 to 0.9 Å away from the defect's site.", "HSE06 often makes so wide a gap too narrow, by a few tenths of an eV or, in the widest, by over 2 eV, so levels may lie further from one edge or both than is given, and one just inside the true gap may be missed."], "on_the_method": {"known_error": "Twenty donors' levels were 0.13 eV from measured ones on average, but the eight deeper than 0.1 eV were 0.3 off and the worst 1.2."}}, "run_times": {"this_property": ["Our DFT code, r²SCAN single point (68 atoms, 12 k-points): 10 s on 16 vCPUs (AMD EPYC).", "Our DFT code, HSE06 single point with band energies (68 atoms, 6 k-points, bands at 1 k-point): 4.4 min on 32 vCPUs (Intel Xeon).", "Our DFT code, r²SCAN single point with band energies (68 atoms, 3×3×3 k-mesh, bands at 4 k-points): 13 s on 16 vCPUs (AMD EPYC).", "Our DFT code, r²SCAN DFPT Γ-point phonons, permittivity and Born charges with their ground state (68 atoms, 12 k-points, further k-points of its own for the field's response): 5.4 min on 16 vCPUs (AMD EPYC).", "pydefect, finite-size charge corrections, 12 runs: 3 to 4 s each on 4 vCPUs (AMD EPYC), summing to 47 s.", "Its runs, timed or not, include those on the perfect crystal, and the semilocal search for the defect's structures."]}}